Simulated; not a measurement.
{"formula": "NaAsS2", "space_group": "P2_1/c", "property": "relaxed structure and ground state", "method": {"name": "AM05", "program": "VASP 6.6.1", "in_general": "The crystal is relaxed with density functional theory in VASP, a plane-wave PAW code, using AM05, a GGA functional, with spin. DFT starts from a learned potential's guess (PET-MAD or PET-OMat) where that lies near the starting structure, and from the starting structure too where the guess goes far. A few collinear magnetic orders are tried wherever a moment survives, and the relaxation keeps the starting symmetry unless such an order lowers it. All this is at 0 K, for perfectly ordered crystals, without zero-point energy, spin–orbit coupling, a Hubbard U or long-range dispersion forces. VASP gives the energies, forces and stresses, and our own optimiser moves the atoms and the cell, with the stress corrected for the finite cutoff."}, "structure": {"cell": {"a": 5.96, "b": 11.65, "c": 5.562, "beta": 89.55}, "sites": [["Na", "4e", -0.0115, 0.125, 0.2574], ["As", "4e", 0.4326, 0.1469, 0.7351], ["S", "4e", 0.0694, 0.1268, 0.7572], ["S", "4e", 0.5057, 0.6602, 0.1818]], "relaxed_in": "AM05", "starting_structure": "a measured one from the Crystallography Open Database", "before_relaxation": {"space_group": "P2_1/c", "cell": {"a": 5.859, "b": 11.291, "c": 5.569, "beta": 92.95}, "sites": [["Na", "4e", 0.0095, 0.1246, 0.2687], ["As", "4e", 0.4606, 0.1416, 0.7779], ["S", "4e", 0.0922, 0.1242, 0.7753], ["S", "4e", 0.4768, 0.6607, 0.1303]]}}, "values": {"volume_Å3_per_atom": 24.13, "density_g_per_cm3": 2.79, "band_gap_eV": 1.37, "least_direct_gap_eV": 1.37, "magnetic_order": "none"}, "measured": ["Measured at an unlisted temperature: a = 5.859 Å, b = 11.291 Å, c = 5.569 Å and β = 92.95° (Palazzi and Jaulmes, Acta Crystallographica B 33, 908, 1977; COD 2107325). The relaxed volume is 5.0% larger. In the measured cell, the relaxed fractional coordinates put every atom within 0.33 Å of its measured place."], "notes_on_the_results": {"notes": ["Relaxed NaAsS₂: space group P2_1/c, 16 atoms in the primitive cell, 24.13 Å³ per atom, 2.79 g/cm³", "Neighbours: Na has 6 S at 2.82 to 3.06 Å [NaS₆ octahedron, angles 73 to 106°]. As has 3 S (1 at 2.18, 1 at 2.32 and 1 at 2.35 Å) [AsS₃ trigonal pyramid]. S1 has 1 As at 2.18 Å and 4 Na (2 at 2.82, 1 at 2.93 and 1 at 2.95 Å). S2 has 2 As at 2.32 and 2.35 Å (104° apart) and 2 Na at 2.99 and 3.06 Å. The shortest Na–Na distance is 3.97 Å.", "DFT ends in this structure both from the starting structure and from a learned potential's guess.", "Elemental S couldn't be calculated in AM05, so there is no formation energy.", "Magnetism: no moments survive from a start with parallel spins.", "Band gap (AM05): 1.37 eV, direct, at the zone-boundary point k = (0.5, 0, 0). Here k is in the reciprocal axes of the conventional cell."]}, "run_times": {"this_calculation": ["VASP, AM05 single point, 3 runs (16 atoms): from 37 s to 58 s (both of those: 16 k-points, spin-polarised, light settings) on 32 vCPUs (AMD EPYC), summing to 2.3 min.", "The learned potential PET-OMat, finite-difference Hessian to precondition DFT's relaxation, 2 runs (16 atoms): 9 s each on 4 vCPUs (AMD EPYC).", "VASP, AM05 relaxation, 2 runs (16 atoms): 2.0 min (8 k-points, 6 steps) and 2.5 min (16 k-points, 5 steps) on 32 vCPUs (AMD EPYC).", "VASP, AM05 single point with band energies (16 atoms, 24 k-points, bands at 82 k-points): 2.7 min on 32 vCPUs (AMD EPYC).", "Together these used 5.1 vCPU-hours."]}}